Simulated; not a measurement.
{"formula": "Cu2Ga2SeS3", "space_group": "C2", "property": "core-level shift in X-ray photoemission", "of": {"line": "S 2p", "reference": "2H-TaS₂, in space group 194"}, "method": {"name": "r²SCAN without spin–orbit coupling, with a core electron taken out of one atom in a supercell of 48 atoms, and the valence electrons relaxed (ΔSCF). Our own script subtracts the reference crystal's result", "program": "VASP 6.6.1, with our DFT code and pydefect 0.10.1 for a charged supercell's images", "known_error": "In our tests on 31 lines of mostly covalent crystals with a gap and no oxygen or halogen, it missed the measured shifts by 0.3 eV on average, usually too high, and by about 0.9 in diamond, AlN and ZnS, while in ionic oxides most shifts were about 1 eV too high."}, "notes": ["The hole leaves the supercell charged. The screening part includes a correction of +0.27 eV for its periodic images, with the electrons' permittivity of 7.8 to 7.9 that our DFT code gives in r²SCAN.", "Counted from the valence band's top, as the known error's measurements of such crystals are too, a shift tells as much of that top as of the atom's charge. Counted from the Fermi level, as most spectra are, the line would lie higher by up to that top's real distance from the conduction band. The top is r²SCAN's, whose error differs between kinds of state, so a small shift between two crystals with unlike tops may be the functional's.", "The sites of S are numbered as the structure lists them, and a value without a site is the mean over its atoms.", "A positive shift is a higher binding energy than the reference's. The initial-state part is from the level's depth in the ground state, and the screening part is positive where the hole is screened less well than in the reference. Satellites, vibrations and surfaces are left out.", "The level's depth is from the crystal's own cell, and the screening part from two runs of the supercell with the same settings, with the hole and without. There the hole's atom is a species of its own, and the others may have softer PAW files.", "The reference was calculated at its measured structure.", "The remaining notes are on the crystal's structure and ground state.", "r²SCAN puts Cu's and Ag's filled d levels too high, so such a compound's gap is typically 0.6 to 1.1 eV too narrow, and can close."], "values": {"binding_energy_from_the_valence_band_top_eV": 162.42, "binding_energy_shift_eV": 1.61, "initial_state_part_eV": 1.07, "screening_part_eV": 0.53, "binding_energy_from_the_valence_band_top_by_site_eV": {"S1": 162.41, "S2": 162.41}, "binding_energy_shift_by_site_eV": {"S1": 1.6, "S2": 1.6}, "initial_state_part_by_site_eV": {"S1": 1.07, "S2": 1.07}, "screening_part_by_site_eV": {"S1": 0.53, "S2": 0.53}, "counted_from": "the valence band's top", "reference_counted_from": "the Fermi level"}, "structure": {"cell": {"a": 11.926, "b": 5.38, "c": 5.397, "beta": 116.67}, "sites": [["Cu", "4c", 0.1324, 0, 0.8679], ["Ga", "4c", 0.1267, 0.4804, 0.3825], ["Se", "2a", 0, 0.7444, 0], ["S", "2b", 0, 0.2353, 0.5], ["S", "4c", 0.2498, 0.2355, 0.2522]], "relaxed_in": "r²SCAN", "starting_structure": "a calculated one from the Open Quantum Materials Database"}, "ground_state": {"method": "r²SCAN", "program": "our DFT code", "energy_above_hull_meV_per_atom": 5, "magnetic_order": "none"}, "run_times": {"this_property": ["Our DFT code, r²SCAN DFPT permittivity and Born charges with their ground state (8 atoms, 200 k-points, 8×8×8 k-mesh for the density and further k-points of its own for the field's response): 62 s on 16 vCPUs (AMD EPYC).", "pydefect, image-charge correction: 1 s on 4 vCPUs (AMD EPYC).", "Its runs, timed or not, include those on its reference."]}}